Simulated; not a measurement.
{"formula": "Mg3Ag4Zn", "space_group": "I4/mmm", "property": "orbital make-up of the electronic states", "method": {"name": "r²SCAN, with Löwdin's projections of the states", "program": "our DFT code", "known_error": "In our tests on 61 crystals, our DFT code and VASP agreed within 0.05 eV on a centre and 1 point on a share nine times in ten, but another choice of orbitals often changes a share by 10 to 60% of itself, and typically moves a centre by 0.1 eV, or by 0.3 for an early metal's d and 0.7 for a metal's p."}, "notes": ["Our DFT code projects the states on free atoms' orbitals, made orthogonal by Löwdin's method, and our own script averages over energy, so counts and shares are approximate.", "A shell's centre is the mean energy of the middle 80% of its filled states, over all its element's atoms, and its marks are the means around their 10% and 90% points. Its count includes its share of the bonds, so a formally empty shell has one too.", "In our tests against measurement (in arXiv:1505.05245 and arXiv:2007.11150), r²SCAN put the d states of Zn and Cd 1.6 to 3.2 eV too high.", "Energies are from the Fermi level, and states are counted down to −12 eV, or −17 for Zn 3d. A shell may have gaps between its marks, so its centre is a mean and needn't be a level. Weight in a distant band can pull a mark far out, and the centre too.", "Densities of states are of both spins, and are converged to about 5%, except beside narrow peaks and in dips. Those at the Fermi level are averaged over about 0.1 eV, so beside a steep edge they take in its tail."], "caution": "Some of these results are doubtful; see the notes after them.", "structure": {"cell": {"a": 4.578, "c": 13.193}, "sites": [["Mg", "2a", 0, 0, 0], ["Mg", "4e", 0, 0, 0.253], ["Ag", "8g", 0, 0.5, 0.1202], ["Zn", "2b", 0, 0, 0.5]], "relaxed_in": "r²SCAN", "starting_structure": "a calculated one from the Alexandria database"}, "values": {"filled_shells": {"Ag 4d": {"electrons_per_atom": 9.9, "centre_eV": -5.39, "lower_mark_eV": -6.2, "upper_mark_eV": -4.6}, "Zn 3d": {"electrons_per_atom": 10.0, "centre_eV": -7.62, "lower_mark_eV": -7.7, "upper_mark_eV": -7.0}}, "states_at_the_fermi_level_per_eV_per_atom": 0.28, "mean_states_per_eV_per_atom_in_ranges_from_the_fermi_level": {"−1.5 to 0 eV": 0.3, "−0.3 to 0 eV": 0.28, "0 to 0.3 eV": 0.25, "0 to 1.5 eV": 0.22}, "shares_at_the_fermi_level_percent": {"Ag 4d": 5, "the rest": 95}, "states_at_the_fermi_level_per_eV_per_atom_of_its_element": {"Ag 4d": 0.029, "Zn 3d": 0.004}}, "ground_state": {"method": "r²SCAN", "program": "our DFT code", "energy_above_hull_meV_per_atom": 6, "magnetic_order": "none"}, "notes_on_the_results": {"notes": ["Within 1.5 eV of the Fermi level the density of states, per eV and atom and averaged over about 0.1 eV, is highest (0.32) at −1.20 eV. Within 1.5 eV of the Fermi level it is lowest (0.20) at +1.45 eV.", "The rest of the states lies in shells that aren't named, such as most elements' outer s, or in no orbital, as between the atoms. At the Fermi level it is so large that the named shells are a poor description. Most metals' empty p shells aren't projected on, so their neighbours' counts and shares take in part of that weight."]}, "run_times": {"this_property": ["Our DFT code, r²SCAN single point with density of states (8 atoms, 8×8×8 k-mesh, 15×15×15 k-mesh for the density of states): 14 s on 16 vCPUs (AMD EPYC)."]}}